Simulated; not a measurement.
{"formula": "Ba3TeS2", "space_group": "P-3m1", "property": "Seebeck coefficient against doping and temperature", "of": {"carriers": "electrons"}, "method": {"name": "Boltzmann equation at a constant relaxation time, on r²SCAN's bands with spin–orbit coupling and without rVV10", "program": "The DFT code and BoltzTraP2 26.3.1", "known_error": "In our only tests with gaps over 1 eV in r²SCAN, on three oxides and TiCoSb, whose gaps reach 2.2 eV, it fell short of all 14 measured coefficients, typically by a third. Our checks add no k-points between the lines that a note describes, so a value can occasionally be off by several times what they show, above all where many bands cross near an edge, as in a supercell."}, "notes": ["Each mass is that of one parabolic band with as many electrons and the same conductivity or Seebeck coefficient.", "The values without an axis are for grains of all orientations side by side.", "While one sign of carrier conducts, the coefficient depends on how the relaxation time changes with energy, and not on its length. The second set of values has scattering in proportion to the density of states, which in doped crystals missed measurements by more, nearly always falling short, and sometimes had the wrong sign.", "The highest power factor is sought among the dopings of 10¹⁷ to 10²¹ per cm³ that give the coefficient the carriers' own sign, and leave the Fermi level within 0.5 eV of the gap.", "Doping only moves the Fermi level in the static crystal's bands, which is crude at 10²¹ per cm³. Phonon drag and polarons are left out, and whether the crystal can be so doped or so heated isn't calculated.", "The remaining notes are on the crystal's structure and ground state.", "The gap in r²SCAN+rVV10 is typically 20 to 30% too narrow, by our tests.", "With spin–orbit coupling a gap in r²SCAN+rVV10 is usually too narrow, so it needn't be nearer the real one than the gap without."], "values": {"net_doping_per_cm3": [1e+18, 1e+19, 1e+20, 1e+21], "seebeck_coefficient_microvolt_per_K": {"300 K": [-500, -304, -128, -32], "600 K": [-590, -393, -203, -61], "900 K": [-642, -444, -251, -87]}, "seebeck_coefficient_with_scattering_by_density_of_states_microvolt_per_K": {"300 K": [-455, -261, -94, -17], "600 K": [-544, -346, -161, -35], "900 K": [-594, -397, -205, -55]}, "seebeck_coefficient_by_axis_microvolt_per_K": {"a": {"300 K": [-500, -304, -128, -32], "600 K": [-590, -393, -203, -64], "900 K": [-644, -446, -252, -92]}, "c": {"300 K": [-500, -304, -128, -31], "600 K": [-590, -392, -202, -56], "900 K": [-639, -441, -247, -76]}}, "conductivity_over_relaxation_time_1e18_per_ohm_m_s": {"300 K": [0.065, 0.65, 6.4, 58], "600 K": [0.063, 0.63, 6.2, 57], "900 K": [0.061, 0.61, 6.1, 55]}, "conductivity_over_relaxation_time_by_axis_1e18_per_ohm_m_s": {"a": {"300 K": [0.066, 0.66, 6.5, 59], "600 K": [0.064, 0.64, 6.4, 58], "900 K": [0.063, 0.63, 6.2, 57]}, "c": {"300 K": [0.063, 0.63, 6.2, 55], "600 K": [0.061, 0.61, 6.0, 53], "900 K": [0.059, 0.59, 5.8, 50]}}, "undoped_seebeck_coefficient_microvolt_per_K": {"900 K": -645}, "undoped_seebeck_coefficient_with_scattering_by_density_of_states_microvolt_per_K": {"900 K": -662}, "undoped_seebeck_coefficient_by_axis_microvolt_per_K": {"a": {"900 K": -502}, "c": {"900 K": -1054}}, "undoped_conductivity_over_relaxation_time_1e18_per_ohm_m_s": {"900 K": 0.0003}, "undoped_conductivity_over_relaxation_time_by_axis_1e18_per_ohm_m_s": {"a": {"900 K": 0.00034}, "c": {"900 K": 0.00024}}, "undoped_carriers_of_each_sign_per_cm3": {"900 K": 3900000000000000.0}, "fermi_level_above_the_conduction_band_bottom_eV": {"300 K": [-0.08, -0.02, 0.07, 0.33], "600 K": [-0.22, -0.1, 0.04, 0.32], "900 K": [-0.39, -0.21, -0.01, 0.31]}, "conductivity_mass_in_electron_masses": {"300 K": [0.43, 0.43, 0.44, 0.49], "600 K": [0.45, 0.45, 0.45, 0.5], "900 K": [0.46, 0.46, 0.47, 0.51]}, "seebeck_mass_in_electron_masses": {"300 K": [1.1, 1.1, 1.1, 1.1], "600 K": [1.1, 1.1, 1.1, 1.0], "900 K": [1.1, 1.1, 1.1, 1.0]}, "highest_power_factor_over_relaxation_time_1e10_W_per_m_K2_s": {"300 K": 10, "600 K": 29, "900 K": 49}, "doping_at_that_power_factor_per_cm3": {"300 K": 1e+20, "600 K": 3e+20, "900 K": 4e+20}, "seebeck_coefficient_at_that_power_factor_microvolt_per_K": {"300 K": -130, "600 K": -136, "900 K": -145}, "gap_of_these_bands_eV": 1.65}, "structure": {"cell": {"a": 4.654, "c": 11.467}, "sites": [["Ba", "1a", 0, 0, 0], ["Ba", "2d", "1/3", "2/3", 0.3124], ["Te", "1b", 0, 0, 0.5], ["S", "2d", "1/3", "2/3", 0.8436]], "relaxed_in": "r²SCAN+rVV10", "starting_structure": "a calculated one from the Open Quantum Materials Database"}, "ground_state": {"method": "r²SCAN+rVV10", "program": "dft", "energy_above_hull_meV_per_atom": 27, "magnetic_order": "none"}, "notes_on_the_results": {"notes": ["The bands have a gap of 1.65 eV, against a gap of 1.87 eV without spin–orbit coupling.", "Within 0.3 eV of their bottom, the conduction bands have minima at M (3 valleys). Valleys with a barrier of under 15 meV between them count as one. Where two bands cross, the interpolation can make the crossing look like a valley.", "The sums count the calculated bands' states within 1.2 eV of the band edges, with BoltzTraP2's limit on the Fermi function's argument (fd._FD_XMAX) set to 60. For the second set, our script finds the mean squared velocity at each energy in bins of 0.005 meV, on up to eight randomly shifted k-meshes.", "BoltzTraP2 interpolated the bands from 474 k-points that symmetry leaves distinct, and misses further points near the edges by about 1 meV. The crystal's lattice planes lie up to 11.5 Å apart, so each k-point near a band edge was put on a line of 12 across the zone, at right angles to those planes. As a check, the sums were repeated with lines of half as many, and with a Fourier series that is smoother from one line to the next, each time with other random shifts. That changes the given tables of Seebeck coefficients and conductivities by 1% or less, with a coefficient's size taken as at least 86 μV/K and at most 500.", "The undoped values hang on the gap, and the coefficient above all on the assumption that electrons and holes have the same relaxation time. At 900 K they hold only for a perfect crystal, since a real one's defects can outnumber so few carriers. At 300 and 600 K so few carriers cross the gap that they aren't given."]}, "run_times": {"this_property": ["r²SCAN single point, 2 runs (6 atoms): 5 s (50 k-points) and 10 s (243 k-points) on 4 vCPUs (AMD EPYC).", "r²SCAN single point with band energies, 2 runs (6 atoms, 50 k-points): 8 s (bands at 20 k-points) and 10 s (bands at 52 k-points) on 4 vCPUs (AMD EPYC).", "r²SCAN+SOC single point with band energies, 3 runs (6 atoms, 50 k-points): from 12 s (bands at 31 k-points) to 22 s (bands at 83 k-points) on 16 vCPUs (Intel Xeon), summing to 55 s.", "r²SCAN+SOC single point with band energies, 2 runs (6 atoms, 50 k-points, bands at 148 k-points): 2.0 min each on 4 vCPUs (Intel Xeon).", "BoltzTraP2, band interpolation and Boltzmann transport, 3 runs (6 atoms, 5 bands): from 8 s (366 irreducible k-points) to 9 s (474 irreducible k-points) on 4 vCPUs (AMD EPYC), summing to 26 s.", "BoltzTraP2, band interpolation and search for valleys (6 atoms, 5 bands, 184 irreducible k-points): 2 s on 4 vCPUs (Intel Xeon).", "Together these used 35 vCPU-minutes."]}}